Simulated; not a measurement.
{"material": "amorphous Sb₅₉S₂₉Te₁₂", "nominal_atomic_percent": {"S": 29.0, "Sb": 59.0, "Te": 12.0}, "how_its_cells_were_made": "A learned potential (a NEP) cooled 6 melts of about 100 atoms (starting temperature 1200 K) at 0.7 to 2.1 K/ps, under 0.3 GPa, and another, PET-MAD, annealed them. VASP, in r²SCAN+rVV10 without spin, then relaxed each glass's atoms and volume at 0 K. The melts were cooled under a load, which was chosen to bring six trial glasses near their measured densities. So fast a quench leaves more disorder than a real glass has, and the composition may really crystallise or unmix.", "cells": 6, "density": {"method": "The volume that VASP's r²SCAN+rVV10 gave after the learned potential's quench.", "known_error": "It was about 4% under the measured density in 32 chalcogenide glasses and films.", "g_per_cm3": 5.23}, "thermal_conductivity": {"method": "Calculated by the harmonic theory of Allen and Feldman, in r²SCAN+rVV10 without spin, by our plane-wave PAW DFT code. That relaxed each cell's atoms again at its volume, to 0.003 eV/Å, and found its force constants by perturbation theory, at 300 eV and Γ. They were interpolated to 4×4×4 wavevectors. The long-ranged forces of the Born charges are left out in every cell, and the levels there are smeared by 0.05 eV. A mode's diffusivity sums its couplings to the others by the heat flux, and we gave that sum's delta function a Gaussian's standard deviation of 0.36 to 0.39 meV, which is four spacings of the lower half of the modes. The modes have Bose–Einstein statistics, and the structure is frozen at every temperature. Anharmonicity, the long free paths of sound waves, any electrons' heat and a film's interfaces are left out.", "known_error": "It usually reads low, and it failed its check on changes. For about 35 chalcogenide glasses and films at room temperature, it gave a median of about 0.75 of the measured value, and 0.6 to 1.15 for eight in ten. Most bulk selenides read about 0.7, as did Ge₂Sb₂Te₅, the best-measured film, while one laboratory's films and two Te-rich glasses mostly read high. It followed the changes among bulk Ge–Ga–Se glasses, but among like tellurides it did worse than assuming none. Other temperatures are unchecked, and many such glasses soften or crystallise below 600 K.", "numerical_tests": "In tests on about ten chalcogenide cells, another k-point moved the value at 300 K by up to 4%, and the recommended 500 eV by about 1% at most. Leaving out the Born charges' forces lowered it by 2 to 6%. VASP's force constants, with our own sum, gave 7% more in one cell. Twice the atoms moved GeSe₂'s by −1 ± 3%.", "cautions": ["Some of these results are doubtful; see the notes after them."], "at_300_k_w_per_m_k": 0.161, "its_standard_error_over_the_cells": 0.005, "by_cell_at_300_k_w_per_m_k": {"1": 0.159, "2": 0.166, "3": 0.163, "4": 0.161, "5": 0.177, "6": 0.143}, "thermal_diffusivity_at_300_k_mm2_per_s": 0.125, "by_temperature_w_per_m_k": {"100 K": 0.147, "150 K": 0.155, "200 K": 0.159, "250 K": 0.16, "300 K": 0.161, "400 K": 0.163, "500 K": 0.163, "600 K": 0.163}, "notes_on_the_results": {"cautions": ["In cell 1, some interpolated modes away from Γ are imaginary, and are left out.", "Cell 5: Its response to a field was very uneven, or off by over 10% by the program's estimate, so it was run again without the field."]}}, "minimum_thermal_conductivity": {"method": "Cahill and Pohl's formula, for comparison, with the speeds of sound from Voigt's averages of VASP's r²SCAN+rVV10 elastic constants. For those a learned potential proposed how the ions follow a strain.", "known_error": "It reads high. For about 35 chalcogenides, the value at 300 K was a median 1.3 times the measured one, and 1.1 to 2.1 for eight in ten. Such cells' Young's moduli average about 14% under the measured ones, so the speeds are probably a little low.", "longitudinal_and_transverse_speeds_km_per_s": [2.43, 1.32], "at_300_k_w_per_m_k": 0.28, "at_high_temperature_w_per_m_k": 0.29}, "thermodynamics": {"method": "Our harmonic sums over the same r²SCAN+rVV10 modes of our DFT code, at constant volume.", "known_error": "They weren't checked against measurements. They leave out anharmonicity, expansion, the glass transition and the configurational entropy.", "heat_capacity_j_per_g_k": {"100 K": 0.191, "150 K": 0.221, "200 K": 0.235, "250 K": 0.243, "300 K": 0.247, "400 K": 0.252, "500 K": 0.254, "600 K": 0.256}, "vibrational_entropy_at_300_k_j_per_k_and_mole_of_atoms": 43.5, "zero_point_energy_mev_per_atom": 24.2}, "vibrations": {"method": "Our sums over the same harmonic r²SCAN+rVV10 modes and Allen–Feldman diffusivities of our DFT code, with the cells pooled. A participation ratio is 1 where all atoms share a mode's energy equally.", "known_error": "They weren't checked against measurements. In four cells of various glasses, VASP's wavenumbers agreed within about 5 cm⁻¹ (root mean square). So small a cell describes the lowest band poorly, and overstates a localised mode's participation ratio.", "columns": ["per cent of the modes", "their mean diffusivity in mm²/s", "per cent of the conductivity at 300 K", "their mean participation ratio at Γ"], "by_wavenumber_per_cm": {"0 to 20": [2.4, 0.552, 11.0, 0.37], "20 to 40": [9.5, 0.308, 24.5, 0.45], "40 to 60": [13.5, 0.209, 23.5, 0.45], "60 to 80": [11.5, 0.155, 14.8, 0.41], "80 to 100": [8.3, 0.116, 8.0, 0.32], "100 to 120": [6.7, 0.071, 3.9, 0.23], "120 to 140": [8.1, 0.057, 3.8, 0.23], "140 to 160": [12.5, 0.052, 5.2, 0.25], "160 to 180": [8.2, 0.029, 1.9, 0.16], "180 to 200": [0.8, 0.013, 0.1, 0.05], "200 to 220": [1.1, 0.012, 0.1, 0.04], "220 to 240": [1.2, 0.019, 0.2, 0.04], "240 to 260": [2.5, 0.028, 0.5, 0.06], "260 to 280": [3.5, 0.033, 0.8, 0.08], "280 to 300": [3.7, 0.033, 0.9, 0.08], "300 to 320": [3.6, 0.025, 0.6, 0.07], "320 to 340": [2.3, 0.015, 0.2, 0.05], "340 to 360": [0.7, 0.003, 0.0, 0.03], "360 to 380": [0.1, 0.0, 0.0, 0.02]}}, "notes_on_the_results": {"remarks": ["1 of the 6 melts showed Bragg peaks at first, and ended amorphous only when cooled again, faster."]}, "run_times": ["r²SCAN+rVV10 relaxation, perturbation theory and Allen–Feldman sums in our DFT code, 6 runs (99 to 101 atoms): 717 to 973 s each on 16 vCPUs (AMD EPYC, Intel Xeon).", "r²SCAN+rVV10 relaxation, perturbation theory with a field and Allen–Feldman sums in our DFT code (99 atoms): 967 s on 16 vCPUs (AMD EPYC)."]}